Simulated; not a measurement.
{"formula": "CrTi3S6", "space_group": "P-31c", "property": "magnetic moments under pressure", "method": {"name": "r²SCAN, from cells of slightly less and more volume with the shape and atoms relaxed, at 0 K", "program": "dft", "known_error": "In our tests of r²SCAN on three strongly magnetic metals, the net moment's fall with pressure was within 12% of the measured one in two of them, but three times too small in YFe₂, and in 29 crystals whose d ln m/d ln V was 1 or more, another meta-GGA found no magnetic order in half, and typically differed by a factor of two in the rest."}, "notes": ["The remaining notes are on the crystal's structure and ground state.", "Without a U, r²SCAN can turn an insulating sulfide or selenide with moments into a metal, as r²SCAN did GaV₄S₈ in our tests, though most such metals had no gap in HSE06 either.", "r²SCAN can give a metal moments that are too large, or that the real one lacks, and can choose the wrong order."], "values": {"log_moment_slope_with_log_volume": 1.1, "hydrostatic_bulk_modulus_GPa": 63.0}, "structure": {"cell": {"a": 5.915, "c": 11.682}, "sites": [["Cr", "2c", "1/3", "2/3", 0.25], ["Ti", "2b", 0, 0, 0], ["Ti", "4f", "1/3", "2/3", 0.508], ["S", "12i", 0.0065, 0.3362, 0.1236]], "relaxed_in": "r²SCAN", "starting_structure": "a calculated one from the Open Quantum Materials Database"}, "ground_state": {"method": "r²SCAN", "program": "dft", "energy_above_hull_meV_per_atom": 2, "magnetic_order": "antiferromagnetic"}, "notes_on_the_results": {"notes": ["With 2% less and more volume (steps of 0.02 in ln V), and the shape and atoms relaxed, in the same magnetic order, the pressure changes by +1.32 and −1.21 GPa, which is a bulk modulus of 63.0 GPa. Each 1% of volume changes a by 0.26% and c by 0.48%.", "The integral of the spin density's size, which is 0.45 μB per atom, changes by −2.35% when squeezed and by +2.04% when stretched, so d ln m/d ln V is 1.10."]}, "run_times": {"this_property": ["r²SCAN relaxation in a fixed cell, 5 runs (20 atoms, 324 k-points, spin-polarised): from 42 s (2 steps) to 2.6 min (4 steps) on 16 vCPUs, summing to 9.6 min."]}}